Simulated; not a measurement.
{"formula": "Sr2PtZn3", "space_group": "Fmmm", "property": "optical response and colour of a metal", "method": {"name": "r²SCAN", "program": "dft", "known_error": "In our tests on 21 metals, its reflectance near 633 nm missed the measured one by 4 percentage points in the median, but by 19 to 28 in copper, TiN and AuAl₂, and in an earlier test by 38 in VN."}, "notes": ["The spectrum is that of independent particles, without local fields or spin–orbit coupling. The free electrons' damping isn't calculated, but taken as 0.1 eV. The transitions between bands are smeared by 0.1 eV, and their lifetimes, which would smooth peaks and dips, are left out.", "A reflectance is a flat surface's at normal incidence, and the colour is that of its mirror reflection in daylight. They and ε are means over polarisations. The film is free-standing and has that mean ε, and the sunlight is AM1.5G. The sphere is far smaller than the wavelength, and a value for a range is a mean over photon energy.", "The lowest plasmon is taken as the first energy at which ε₁ rises through zero with an ε₂ under 2, or under 5 if that zero is sharp. The strongest peak of energy loss can lie far higher."], "structure": {"cell": {"a": 8.496, "b": 8.923, "c": 15.288}, "sites": [["Sr", "8f", 0.25, 0.25, 0.25], ["Sr", "8g", 0.2441, 0, 0], ["Pt", "8i", 0, 0, 0.1656], ["Zn", "8i", 0, 0, 0.331], ["Zn", "16m", 0, 0.2481, 0.0843]], "relaxed_in": "r²SCAN", "starting_structure": "a calculated one from the Alexandria database"}, "values": {"unscreened_plasma_energy_of_free_electrons_eV": 4.72, "least_unscreened_plasma_energy_over_polarisations_eV": 3.37, "polarisation_of_plasmon_and_onset": "along c", "lowest_plasmon_eV": 6.83, "interband_onset_eV": null, "reflectance_percent": {"450 nm": 50, "550 nm": 62, "633 nm": 60, "650 nm": 61}, "permittivity_at_633_nm": {"ε1": -11, "ε2": 9.7}, "interband_ε2": {"0.5 eV": 87, "0.75 eV": 33, "1 eV": 15, "1.25 eV": 13, "1.5 eV": 17, "2 eV": 8.6, "3 eV": 6.2, "5 eV": 3.5}, "plasmonic_quality_−ε1/ε2_at_633_nm": 1.2, "colour_CIELAB": {"L*": 83, "a*": -5, "b*": 9, "C*": 11}, "sunlight_absorbed_by_an_opaque_piece_percent": 32, "daylight_through_a_10_nm_film_percent": 48, "width_of_hyperbolic_range_eV": 0.0, "absorption_of_a_small_sphere_in_water_um2_per_um3": {"400 to 700 nm": 30, "700 to 1350 nm": 8.8}, "mean_interband_ε2_from_800_to_2500_nm": 27}, "ground_state": {"method": "r²SCAN", "program": "dft", "energy_above_hull_meV_per_atom": 23, "magnetic_order": "none"}, "notes_on_the_results": {"notes": ["The free electrons' plasma energy is 4.72 eV (3.4 along a, 5.3 along b and 5.3 along c). The plasmon is given for light polarised along c, where the crystal conducts best. With the transitions between bands, the lowest plasmon lies at 6.83 eV, where that polarisation's ε₁ rises through zero and ε₂, with the free electrons' part, is 1.8. By axis, the lowest plasmons are: none under 8 eV (a zero at 1.93 eV is too damped) along a, 6.97 eV along b and 6.83 eV along c.", "Up to 8 eV, the mean ε₂ of the transitions between bands has local peaks of 17 at 1.5 eV and 6.3 at 3.2 eV. For light polarised along c, the ε₂ of the transitions between bands is already over 1 at 0.3 eV, the lowest energy that is looked at, so no onset is given. A clear window, in which it stays under 1 just above the plasmon, is looked for only where the plasmon lies under 5 eV.", "At 633 nm, by axis, ε is 0.31 + 4.0i along a, −17 + 12i along b and −18 + 13i along c. Depending on the polarisation, it reflects 26% along a, 78% along b and 77% along c, a contrast of 52 points.", "Between 0.5 and 5 eV, a small sphere of it in water absorbs with its most prominent peak at 1.69 eV, where its cross-section for each volume is 19 μm² per μm³ and ε is −3.0 + 4.0i for the polarisation that absorbs most. By 5 eV that cross-section has risen further, to 101. The sphere's plasmon needs ε₁ near −3.5 and a small ε₂.", "From 3.86 eV to 6.96 eV, ε₁ is negative for one polarisation and positive for another, and that is the widest of several such stretches. But to count as hyperbolic it has to be larger in size than ε₂ in both, and no such range is 0.05 eV wide. Within that stretch it comes nearest at 4.84 eV, where ε is 1.1 + 4.1i along a, −1.5 + 3.4i along b and −1.4 + 2.9i along c."]}, "run_times": {"this_property": ["r²SCAN single point with independent-particle optics (12 atoms, 200 k-points, 100-point k-mesh for the optics, 187 bands, k·p interpolation between the k-points): 2.4 min on 4 vCPUs (AMD EPYC)."]}}